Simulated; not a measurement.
{"formula": "VFe5Al4", "space_group": "P4/mmm", "property": "Bader charges", "method": {"name": "r²SCAN, with Bader's analysis of the density", "program": "our DFT code", "known_error": "In our tests on over 100 crystals, our DFT code's and VASP's mean charges of an element differed by 0.01 e in the median, and by about 0.3 e at most, in perchlorates, where our DFT code's match a calculation with all the electrons."}, "notes": ["Sites are numbered by element in the order of the structure's list, and are given only where an element's atoms differ by 0.05 e or more.", "A Bader charge is not an oxidation state: in a salt it's usually smaller, and in an alloy it also counts how the atoms share the space.", "Our own script averages the atoms' charges, and gives any maximum of the density on a bond between two like atoms of a non-metal or metalloid to those atoms.", "Electrons between the atoms, as in an electride, count as an atom's unless the density has a maximum there.", "The remaining notes are on the crystal's structure and ground state.", "r²SCAN puts the magnetic metals Cr, Fe and Co too low in energy beside many of their compounds, so one that has been made can seem unstable, most of all where that element is among its competing phases.", "r²SCAN can give a metal moments that are too large, or that the real one lacks, and can choose the wrong order."], "caution": "The crystal's structure or ground state is in some doubt; see the notes after the results.", "structure": {"cell": {"a": 2.765, "c": 16.189}, "sites": [["V", "1a", 0, 0, 0], ["Fe", "1d", 0.5, 0.5, 0.5], ["Fe", "2h", 0.5, 0.5, 0.085], ["Fe", "2h", 0.5, 0.5, 0.2845], ["Al", "2g", 0, 0, 0.1789], ["Al", "2g", 0, 0, 0.3923]], "relaxed_in": "r²SCAN", "starting_structure": "a calculated one from the Alexandria database"}, "values": {"mean_charges_e": {"V": 1.0, "Fe": -1.24, "Al": 1.3}, "charges_of_unlike_sites_e": {"Fe1": -0.99, "Fe2": -1.59, "Fe3": -1.01, "Al1": 1.62, "Al2": 0.98}, "mean_basin_volumes_Å3": {"V": 8.8, "Fe": 16.4, "Al": 8.3}}, "ground_state": {"method": "r²SCAN", "program": "our DFT code", "energy_above_hull_meV_per_atom": 65, "magnetic_order": "ferrimagnetic", "kind_of_order_is_decided_in_this_method": false}, "notes_on_the_results": {"notes": ["The remaining notes are on the crystal's structure and ground state.", "The magnetic order is undecided, since the lowest states are too close to rank with confidence."]}, "run_times": {"this_property": ["Our DFT code, r²SCAN single point with Bader charges (10 atoms, 676 k-points, spin-polarised): 87 s on 4 vCPUs (AMD EPYC)."]}}